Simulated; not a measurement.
{"formula": "Ba2InO3Br", "space_group": "P4/nmm", "property": "refractive index and optical absorption", "method": {"name": "r²SCAN by independent particles, moved to HSE06's gap, without excitons, local fields, phonons or spin–orbit coupling", "program": "dft", "known_error": "In our tests on 54 crystals with direct gaps over 1.2 eV, it missed the refractive index measured below the gap by 3% on average, while Abbe numbers were about a quarter too high, and absorption near the edge was often only half the measured."}, "notes": ["The onsets share the error of HSE06's gap. In our tests on 31 oxides and halides of Zn, Cd, Ga, In, Ge, Sn or Sb, HSE06's gap was nearly always narrower than the measured one, by 0.55 eV on average.", "The remaining notes are on the crystal's structure and ground state.", "The gap in r²SCAN is typically 20 to 30% too narrow, by our tests."], "structure": {"origin_choice": 2, "cell": {"a": 4.26, "c": 15.612}, "sites": [["Ba", "2c", 0.25, 0.25, 0.0912], ["Ba", "2c", 0.25, 0.25, 0.3374], ["In", "2c", 0.25, 0.25, 0.7947], ["O", "2c", 0.25, 0.25, 0.9284], ["O", "4f", 0.75, 0.25, 0.2277], ["Br", "2c", 0.25, 0.25, 0.5779]], "relaxed_in": "r²SCAN", "starting_structure": "a calculated one from the Materials Project"}, "values": {"refractive_index_at_long_wavelengths": 1.95, "electronic_permittivity": 3.81, "refractive_index_at_589_nm": 2.0, "birefringence_at_long_wavelengths": 0.007, "birefringence_at_589_nm": 0.008, "abbe_number": 28, "onset_of_direct_absorption_at_1_per_μm_eV": 3.85, "onset_above_band_gap_eV": 0.59, "onset_of_direct_absorption_at_10_per_μm_eV": 4.54, "direct_absorption_at_589_nm_per_μm": 0, "efficiency_of_an_ideal_solar_cell_0.5_μm_thick_by_direct_absorption_percent": 0.1}, "ground_state": {"method": "r²SCAN", "program": "dft", "energy_above_hull_meV_per_atom": 0, "magnetic_order": "none"}, "notes_on_the_results": {"notes": ["Every transition is moved up by 0.82 eV, which makes the least direct gap 3.80 eV, as in HSE06. The band gap in HSE06 is 3.27 eV, and without phonons nothing is absorbed between the two.", "The transition across r²SCAN's least direct gap, at Γ, is allowed: its Kane energy 2|p|²/m is 1.72 eV, as a mean over polarisations (0.00 across c and 5.2 along c). Another strong transition lies only 0.06 eV higher, and isn't counted.", "The polarisations' onsets lie close together: their spread, from where one reaches 1 per μm to where all do, is 0.07 eV.", "Up to 11 eV, the mean ε₂, smoothed, has peaks of 5.4 at 7.4 eV and 5.5 at 8.3 eV."]}, "run_times": {"this_property": ["HSE06 single point with band energies (14 atoms, 36 k-points, bands at 3 k-points): 20 s on 16 vCPUs (AMD EPYC).", "r²SCAN single point with independent-particle optics, 2 runs (14 atoms, 64 k-points): 15 s (1 k-point for the optics, 46 empty bands) and 7.4 min (75 empty bands) on 4 vCPUs (AMD EPYC).", "Together these used 36 vCPU-minutes."]}}